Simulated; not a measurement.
{"formula": "Nd3NS3", "space_group": "Pnma", "property": "dielectric response", "method": {"name": "r²SCAN perturbation theory, at 0 K", "program": "our DFT code", "known_error": "In our tests against measurements, in r²SCAN, electronic permittivities of main-group and closed-shell compounds were typically 4% too high (65 crystals), and static ones under 20 were 4% off (85, mostly measured at room temperature), but no tested crystal had 4f in the core without being an oxide."}, "notes": ["The indices and the reflectance, at normal incidence, hold well below the gap and above the vibrations, and the polarisability is by Clausius and Mossotti's relation. A single permittivity is a mean over directions, and the single index and the reflectance follow from the mean electronic permittivity. The principal indices are listed lowest first, and the birefringence is their spread.", "Tensors have x along a and y in the plane of a and b, and a Born tensor is that of the atom at its site's listed position, with a row for each direction of the field. An element's sites are numbered in the structure's order.", "The listed frequencies are harmonic, at Γ and transverse, with each degenerate set given once. Stability away from Γ wasn't calculated.", "The remaining notes are on the crystal's structure and ground state.", "Nd is calculated as trivalent, with its 4f electrons held in the core, so their moment and levels are left out. Its PAW file is pslibrary's, regenerated with an added f projector that was set by agreement with VASP.", "The gap in r²SCAN is typically 20 to 30% too narrow, by our tests."], "values": {"static_permittivity": 18.8, "electronic_permittivity": 6.63, "ionic_permittivity": 12.1, "refractive_index": 2.57, "principal_refractive_indices": [2.55, 2.568, 2.604], "birefringence": 0.054, "reflectance_below_the_gap": 0.194, "electronic_polarisability_Å3_per_formula_unit": 25.4, "static_permittivity_tensor": [[17.6, 0, 0], [0, 19.7, 0], [0, 0, 19.0]], "electronic_permittivity_tensor": [[6.6, 0, 0], [0, 6.78, 0], [0, 0, 6.5]], "born_charges_e": [{"site": "Nd1", "mean": 3.94, "tensor": [[3.83, 0, 0.08], [0, 4.49, 0], [-0.2, 0, 3.5]]}, {"site": "Nd2", "mean": 4.05, "tensor": [[3.58, 0, 0.36], [0, 4.04, 0], [0.14, 0, 4.53]]}, {"site": "Nd3", "mean": 3.9, "tensor": [[4.19, 0, 0.15], [0, 4.2, 0], [0.23, 0, 3.3]]}, {"site": "N", "mean": -3.76, "tensor": [[-3.4, 0, -0.12], [0, -4.0, 0], [0.13, 0, -3.88]]}, {"site": "S1", "mean": -2.77, "tensor": [[-3.13, 0, -0.07], [0, -2.71, 0], [-0.24, 0, -2.48]]}, {"site": "S2", "mean": -2.71, "tensor": [[-2.85, 0, 0.04], [0, -3.09, 0], [-0.03, 0, -2.18]]}, {"site": "S3", "mean": -2.65, "tensor": [[-2.21, 0, -0.16], [0, -2.93, 0], [-0.34, 0, -2.8]]}], "infrared_active_frequencies_cm-1": [51, 57, 67, 80, 85, 104, 106, 118, 133, 141, 150, 153, 170, 173, 179, 185, 188, 191, 196, 206, 226, 242, 243, 270, 276, 296, 301, 403, 455, 478, 527, 543], "permittivity_that_each_adds": [0.05, 0.05, 0.14, 0.33, 0.01, 0.02, 0.0, 0.09, 0.74, 0.67, 0.0, 1.59, 0.19, 0.03, 1.59, 0.1, 3.34, 0.38, 0.26, 0.06, 0.07, 0.39, 0.52, 0.06, 0.05, 0.05, 0.02, 0.62, 0.25, 0.21, 0.08, 0.17], "other_optical_frequencies_cm-1": [40, 44, 49, 54, 54, 69, 73, 80, 80, 81, 86, 96, 102, 102, 104, 122, 128, 131, 140, 165, 168, 173, 180, 184, 187, 187, 187, 198, 212, 212, 213, 215, 219, 224, 225, 228, 230, 245, 259, 264, 281, 299, 401, 403, 406, 450, 482, 543, 568], "highest_polar_longitudinal_frequency_cm-1": 576}, "structure": {"cell": {"a": 12.288, "b": 4.025, "c": 13.175}, "sites": [["Nd", "4c", 0.0432, 0.25, 0.148], ["Nd", "4c", 0.0788, 0.25, 0.6285], ["Nd", "4c", 0.2191, 0.25, 0.8651], ["N", "4c", 0.0434, 0.25, 0.798], ["S", "4c", 0.085, 0.25, 0.3939], ["S", "4c", 0.2719, 0.25, 0.1958], ["S", "4c", 0.3633, 0.25, 0.4946]], "relaxed_in": "r²SCAN", "starting_structure": "a calculated one from the Materials Project"}, "ground_state": {"method": "r²SCAN", "program": "our DFT code", "energy_above_hull_meV_per_atom": 0, "magnetic_order_without_4f_moments": "none"}, "notes_on_the_results": {"notes": ["Of the 12.1 that the ions add to the mean permittivity, 3.34 comes from the vibration at 188 cm⁻¹ (kinetic energy 80% S and 19% Nd), 1.59 from that at 179 cm⁻¹ (76% S and 24% Nd) and 1.59 from that at 153 cm⁻¹ (63% S and 37% Nd). The lowest vibration that adds 0.1 or more is at 67 cm⁻¹ (85% Nd and 15% S), and adds 0.14. The polar vibrations' mean frequency, weighted by what each adds and taken over inverse squares, is 163 cm⁻¹.", "The lowest optical vibration's kinetic energy is 84% Nd and 14% S, and the highest one's 94% N.", "The structure's symmetry forbids piezoelectricity."]}, "run_times": {"this_property": ["Our DFT code, r²SCAN DFPT Γ-point phonons, permittivity and Born charges with their ground state (28 atoms, 24 k-points, 160-point k-mesh for the field's response in a reduced basis): 42 min on 16 vCPUs (Intel Xeon)."]}}